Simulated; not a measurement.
{"material": "amorphous Sb₂₉As₁₈Te₅₃", "family": "selector and phase-change alloys", "design": {"base": "Te", "second": "Sb", "second_percent": 29, "third": "As", "third_percent": 18, "fourth": null, "fourth_percent": 0}, "nominal_atomic_percent": {"As": 18.0, "Sb": 29.0, "Te": 53.0}, "method": "One cell of this glass, which learned potentials quenched from the melt and DFT then relaxed. One cell's values scatter about the glass's. The melts were cooled under a load, which was chosen to bring six trial glasses near their measured densities. So fast a quench leaves more disorder than a real glass has, and the composition may really crystallise or unmix. VASP then calculated the cells in r²SCAN+rVV10 at one k-point, without spin. A cell counts as relaxed if no force is over 0.15 eV/Å. A learned potential proposes how the ions follow a strain or a field, and directions in which it slides are pinned. That can leave one cell's modulus a fifth too high. The moduli are Voigt's averages, an upper bound. Neighbours are counted within 0.4 Å of the sum of their covalent radii but not across four-membered rings, and their means are over the atoms. The mean bond length averages each kind of bond's median. The formation energy is from the elements' crystals and molecules, whose runs had their own cutoff and k-meshes, with no correction. The electrons' responses are plain r²SCAN's. The spectrum is of independent electrons on a finer mesh, with the empty bands raised by HSE06's shift. Tauc's line is fitted where α is 100,000 to 400,000 per cm. The index is at 1550 nm, from that spectrum alone. The index leaves out the defects' absorption, below the Tauc gap or under 0.25 eV in r²SCAN. A nearly gapless cell's index can be a fifth from the others'.", "check_against_measurements": {"summary": "Against measurements on chalcogenide films and glasses, this method's mean error, and its root-mean-square error in a change, were: density 3% low and 4% (32 cases, and 1 with no value); Young's modulus 14% low and 20% (32 cases); index 7% high and 11% (18 cases); dielectric constant κ 4% high and 24% (8 cases, and 2 with no value); Tauc gap 22% low and 29% (27 cases). Over amorphous materials of all sorts, they were 1% high and 2% for 50 bond lengths, and 1% high and 13% for 53 coordination numbers. Between like materials the Tauc gap did no better than predicting no change. There were too few cases to judge dielectric constant κ. No formation energy or thermal conductivity was compared.", "properties": {"density": {"bar": "met", "least_change_taken_as_resolved": "10%"}, "Young's modulus": {"bar": "missed, with an error in a change of 20%, against a bar of 13% and 44% for predicting no change", "least_change_taken_as_resolved": "22%"}, "refractive index": {"bar": "missed, with an error in a change of 11%, against a bar of 3.5% and 22% for predicting no change", "least_change_taken_as_resolved": "13%"}, "mean bond length": {"bar": "missed, with an error in a change of 2.7% among films, against a bar of 2% and 22% for predicting no change", "least_change_taken_as_resolved": "4%"}, "mean coordination number": {"bar": "missed, with an error in a change of 13% (15% among films), against a bar of 10% and 69% for predicting no change", "least_change_taken_as_resolved": "17%"}}, "failed": {"Tauc gap, between like materials": "an error in a change of 29%, against a bar of 9% and 24% for predicting no change"}}, "atoms_in_the_cell": {"As": 18, "Sb": 30, "Te": 54}, "density_g_per_cm3": 5.785, "youngs_modulus_gpa": 23.073, "mean_coordination": 2.745, "mean_bond_length_angstrom": 2.831, "formation_energy_ev_per_atom": 0.048, "refractive_index": 5.0, "tauc_gap_ev": 0.474, "bulk_modulus_gpa": 20.674, "shear_modulus_gpa": 8.78, "hse06_gap_between_levels_at_gamma_ev": 0.356, "failures": ["It gave no response to a field. Its gap in r²SCAN is under 0.25 eV, which is too narrow for a finite field."], "structure_from_the_learned_potential": {"cubic_cell_side_angstrom": 14.871, "positions_angstrom": {"As": [[4.722, 5.424, 5.265], [10.147, 9.105, 13.257], [2.458, 5.354, 12.43], [3.311, 11.159, 12.567], [4.787, 3.662, 3.543], [3.146, 13.433, 13.639], [8.249, 5.499, 6.803], [0.758, 11.439, 7.83], [11.123, 5.907, 0.915], [10.001, 12.653, 4.304], [14.567, 9.304, 8.451], [3.414, 5.999, 8.547], [10.41, 4.924, 7.866], [4.293, 5.315, 10.787], [4.311, 4.037, 7.286], [14.188, 8.996, 1.465], [13.421, 2.627, 8.646], [7.935, 11.439, 3.725]], "Sb": [[2.801, 1.818, 3.874], [8.667, 8.96, 4.617], [4.67, 10.641, 8.535], [12.924, 3.285, 0.132], [6.533, 2.704, 14.127], [7.83, 8.078, 14.1], [14.127, 1.013, 3.266], [7.535, 7.047, 10.272], [2.674, 7.681, 2.651], [12.315, 0.35, 11.856], [5.216, 14.685, 8.919], [3.502, 11.224, 4.534], [12.674, 10.219, 10.061], [11.405, 7.445, 7.384], [3.336, 4.362, 1.353], [0.289, 6.117, 11.047], [12.353, 3.584, 6.326], [13.086, 6.762, 2.576], [9.681, 13.838, 0.177], [11.425, 13.41, 8.461], [7.066, 5.239, 2.411], [8.076, 0.315, 11.426], [14.267, 11.937, 5.474], [5.34, 10.049, 0.568], [1.038, 4.673, 8.578], [9.718, 0.084, 2.89], [11.404, 6.675, 13.166], [0.172, 0.691, 7.614], [1.726, 2.736, 12.357], [6.788, 2.07, 5.075]], "Te": [[5.412, 5.648, 14.83], [1.552, 8.698, 10.262], [12.762, 13.6, 2.376], [0.929, 2.952, 5.754], [4.167, 1.786, 0.49], [10.57, 1.649, 13.683], [9.486, 1.398, 6.053], [11.885, 10.218, 1.492], [5.167, 8.655, 3.418], [8.496, 5.638, 12.798], [4.372, 0.591, 5.812], [0.403, 1.702, 0.651], [14.038, 13.191, 9.592], [2.751, 9.34, 14.488], [13.723, 6.088, 6.452], [14.664, 10.269, 12.346], [11.162, 1.412, 9.377], [6.778, 3.769, 8.205], [9.059, 7.346, 1.685], [9.0, 9.44, 10.916], [12.524, 11.555, 13.8], [12.178, 7.357, 10.106], [10.467, 13.04, 11.356], [5.602, 12.119, 6.324], [2.252, 2.267, 9.605], [10.145, 4.245, 10.325], [14.863, 5.431, 0.69], [12.169, 3.006, 2.96], [5.917, 11.078, 12.695], [13.863, 3.379, 12.025], [4.689, 12.574, 1.792], [1.695, 13.509, 4.904], [5.11, 7.749, 11.537], [9.19, 4.476, 4.59], [2.015, 12.962, 1.078], [14.034, 13.954, 14.527], [7.074, 14.547, 14.04], [8.437, 11.188, 1.17], [8.894, 13.59, 6.525], [5.488, 1.639, 11.086], [11.666, 10.695, 7.261], [6.229, 8.226, 7.634], [2.226, 6.091, 4.972], [8.668, 9.7, 7.37], [12.854, 14.496, 5.969], [1.036, 14.088, 12.26], [11.464, 8.973, 4.244], [8.515, 3.155, 1.231], [14.258, 7.695, 13.714], [0.715, 9.426, 3.882], [2.653, 9.575, 6.809], [7.326, 13.023, 9.783], [3.095, 13.112, 9.728], [6.892, 0.102, 3.099]]}}, "structure_relaxed_by_dft": {"cubic_cell_side_angstrom": 15.057, "positions_angstrom": {"As": [[4.665, 5.548, 5.294], [10.052, 9.267, 13.514], [2.613, 5.448, 12.56], [3.377, 11.268, 12.766], [4.863, 3.695, 3.65], [3.227, 13.568, 13.814], [8.213, 5.658, 6.769], [0.781, 11.582, 7.91], [11.201, 5.9, 0.757], [10.218, 12.913, 4.359], [14.751, 9.425, 8.513], [3.388, 6.127, 8.603], [10.305, 5.129, 8.044], [4.352, 5.368, 10.809], [4.265, 4.145, 7.314], [14.183, 9.058, 1.441], [13.44, 2.7, 8.627], [8.114, 11.773, 3.725]], "Sb": [[2.831, 1.924, 4.127], [8.721, 9.232, 4.571], [4.737, 10.982, 8.489], [13.199, 3.385, 0.149], [6.6, 2.815, 14.307], [7.802, 8.03, 14.366], [14.369, 0.954, 3.22], [7.662, 7.298, 10.284], [2.653, 7.738, 2.558], [12.591, 0.303, 12.084], [5.444, 14.911, 9.066], [3.567, 11.348, 4.461], [12.896, 10.336, 10.18], [11.533, 7.548, 7.493], [3.434, 4.247, 1.414], [0.373, 6.258, 11.335], [12.017, 3.59, 6.443], [13.11, 6.789, 2.488], [9.935, 14.175, 0.376], [11.715, 13.508, 8.592], [7.2, 5.313, 2.497], [8.34, 0.329, 11.602], [14.474, 12.096, 5.559], [5.563, 10.253, 0.585], [0.999, 4.844, 8.683], [9.841, 0.231, 3.088], [11.395, 6.846, 13.289], [0.169, 0.815, 7.724], [1.858, 2.819, 12.456], [6.775, 2.029, 5.256]], "Te": [[5.447, 5.606, 15.012], [1.587, 8.849, 10.34], [12.995, 13.7, 2.364], [0.952, 3.15, 5.984], [4.295, 1.715, 0.49], [10.884, 1.74, 13.855], [8.804, 1.144, 7.166], [11.923, 10.374, 1.55], [5.146, 8.694, 3.36], [8.727, 5.751, 12.762], [4.364, 0.565, 6.0], [0.384, 1.593, 0.59], [14.287, 13.27, 9.787], [2.987, 9.456, 14.698], [13.596, 5.917, 6.317], [14.938, 10.291, 12.412], [11.434, 1.287, 9.528], [6.759, 3.988, 8.242], [9.19, 7.379, 1.695], [9.073, 9.678, 11.125], [12.686, 11.518, 13.942], [12.36, 7.447, 10.197], [10.686, 13.247, 11.608], [5.757, 12.212, 6.132], [2.232, 2.447, 9.657], [10.092, 4.155, 10.388], [0.081, 5.528, 0.84], [12.475, 3.01, 3.037], [5.976, 11.235, 12.877], [14.184, 3.522, 12.257], [4.719, 12.804, 1.883], [1.747, 13.612, 4.873], [5.209, 7.763, 11.615], [9.148, 4.403, 4.63], [2.053, 13.104, 1.067], [14.191, 13.936, 14.652], [7.354, 14.803, 14.248], [8.641, 11.517, 1.167], [9.115, 13.512, 6.73], [5.657, 1.667, 11.204], [11.883, 10.806, 7.333], [6.36, 8.369, 7.757], [2.157, 6.164, 4.919], [8.813, 9.729, 7.392], [13.115, 14.629, 6.092], [1.127, 14.261, 12.431], [11.514, 9.086, 4.28], [8.559, 3.203, 1.259], [14.697, 7.747, 13.882], [0.602, 9.394, 3.733], [2.696, 9.754, 6.892], [7.504, 13.194, 10.019], [3.183, 13.343, 9.557], [7.038, 0.062, 3.295]]}}, "run_times": ["melt and quench on a learned NEP in LAMMPS, and an anneal on PET-MAD-S 1.6, 6 runs (98 to 102 atoms): 1,042 to 1,335 s each on 4 vCPUs (AMD EPYC).", "r²SCAN+rVV10 relaxation in VASP, 6 runs (98 to 102 atoms): 845 to 1,546 s each on 16 vCPUs (AMD EPYC).", "r²SCAN response to a field in VASP (98 atoms): 10,565 s on 16 vCPUs (AMD EPYC).", "r²SCAN+rVV10 elastic constants in VASP, 6 runs (98 to 102 atoms): 747 to 1,392 s each on 16 vCPUs (AMD EPYC, Intel Xeon).", "HSE06 levels in VASP, 4 runs (98 to 102 atoms): 225 to 531 s each on 16 vCPUs (AMD EPYC).", "r²SCAN optical spectrum in VASP, 4 runs (98 to 102 atoms): 601 to 1,194 s each on 16 vCPUs (AMD EPYC).", "r²SCAN response to a field in VASP, with no result, 3 runs: 106 to 293 s each on 16 vCPUs (AMD EPYC)."]}